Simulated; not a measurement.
{"formula": "ZrMn2Ge2", "space_group": "I4/mmm", "property": "Bader charges", "method": {"name": "r²SCAN, with Bader's analysis of the density", "program": "our DFT code", "known_error": "In our tests on over 100 crystals, our DFT code's and VASP's mean charges of an element differed by 0.01 e in the median, and by about 0.3 e at most, in perchlorates, where our DFT code's match a calculation with all the electrons."}, "notes": ["A Bader charge is not an oxidation state: in a salt it's usually smaller, and in an alloy it also counts how the atoms share the space.", "Our own script averages the atoms' charges, and gives any maximum of the density on a bond between two like atoms of a non-metal or metalloid to those atoms.", "Electrons between the atoms, as in an electride, count as an atom's unless the density has a maximum there.", "The remaining notes are on the crystal's structure and ground state.", "r²SCAN can give a metal moments that are too large, or that the real one lacks, and can choose the wrong order."], "values": {"mean_charges_e": {"Zr": 1.55, "Mn": 0.28, "Ge": -1.05}, "mean_basin_volumes_Å3": {"Zr": 15.1, "Mn": 12.6, "Ge": 19.0}}, "structure": {"cell": {"a": 3.778, "c": 10.968}, "sites": [["Zr", "2a", 0, 0, 0], ["Mn", "4d", 0, 0.5, 0.25], ["Ge", "4e", 0, 0, 0.3893]], "relaxed_in": "r²SCAN", "starting_structure": "a calculated one from the Open Quantum Materials Database"}, "ground_state": {"method": "r²SCAN", "program": "our DFT code", "energy_above_hull_meV_per_atom": 69, "magnetic_order": "ferromagnetic"}, "run_times": {"this_property": ["Our DFT code, r²SCAN single point with Bader charges (5 atoms, 1,176 k-points, spin-polarised): 43 s on 4 vCPUs (AMD EPYC)."]}}